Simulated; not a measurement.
{"formula": "Cu2GaAlSe4", "space_group": "I-42m", "property": "point defect", "of": {"defect": "Se vacancy"}, "method": {"name": "DD-RSH-CAM supercell at one k-point, with the atoms held where r²SCAN left them after a search in PBEsol, and corrected for its size", "program": "VASP 6.6.1, with our DFT code for the band gap and the permittivities, and pydefect 0.10.1 for the correction", "known_error": "Seven anion vacancies' levels were 0.2 eV from measured ones on average."}, "notes": ["Charges from +2 to −2 were calculated, in a supercell of 48 atoms whose images lie 10.4 Å apart. There, at one mean-value k-point, away from Γ, VASP relaxed 13 defect structures with PBEsol, and then, with r²SCAN, the best at each charge that the defect held. A relaxation stops, often at its first step in the second functional, once it is predicted to gain under 4 meV more in the first or 8 meV in the second, and that gain is counted. One that runs out of steps may have up to 50 meV left. The size correction (after Kumagai and Oba) uses a static permittivity of 9.9 to 10.7 by axis.", "Only the nearest neighbours are listed, so longer bonds may be left out.", "The remaining notes are on the crystal's structure and ground state.", "r²SCAN puts Cu's and Ag's filled d levels too high, so such a compound's gap is typically 0.6 to 1.1 eV too narrow, and can close."], "caution": "Some of these results are doubtful; see the notes after them.", "values": {"host_band_gap_eV": 1.91, "stable_charges": null, "transition_levels": [{"charges": "+2/0", "above_valence_band_eV": null, "below_conduction_band_eV": null}, {"charges": "0/-2", "above_valence_band_eV": null, "below_conduction_band_eV": null}]}, "structure": {"cell": {"a": 5.542, "c": 11.294}, "sites": [["Cu", "4d", 0, 0.5, 0.25], ["Ga", "2a", 0, 0, 0], ["Al", "2b", 0, 0, 0.5], ["Se", "8i", 0.2481, 0.2481, 0.3728]], "relaxed_in": "r²SCAN", "starting_structure": "a calculated one from the Alexandria database"}, "ground_state": {"method": "r²SCAN", "program": "our DFT code", "energy_above_hull_meV_per_atom": 13, "magnetic_order": "none"}, "notes_on_the_results": {"notes": ["VASP then ran DD-RSH-CAM on five of the defect's structures and on the perfect cell, with the atoms held. Those are the states that were stable in r²SCAN or might become so, and the hybrid hasn't tested any other charge. The valence-band top is the perfect cell's highest level, moved by r²SCAN's step from its k-point to the true top, and the gap of 1.9 eV is DD-RSH-CAM's by our DFT code. DD-RSH-CAM's share of exact exchange falls from 100% at short range to 12% at long range, which is the inverse of the crystal's electronic permittivity, and is half way between at 0.4 Å. In our tests DD-RSH-CAM gives Cu₂O its measured gap, but makes those of CuCl, CuBr and CuI 0.5 to 0.8 eV too wide.", "The study in r²SCAN has these doubts. A separate search, for the crystal's doping limits, found this defect lower, with a formation energy at the valence-band top of 3.07 eV at a charge of −1. So which charges are stable isn't settled, nor is any level or energy that this undercuts. The hybrid ran only on its structures, so a level beside a charge of 0, −1 and −2 isn't settled here either.", "As the Fermi level rises through the gap, the defect's charge seems to go from +2 to 0, then −2. (+2/0) isn't settled, and came out 0.57 eV above the valence-band top and 1.34 eV below the conduction-band bottom. It takes more than one electron at once (negative U), and there the charge +1 lies 0.88 eV higher. (0/−2) isn't settled, and came out 1.50 eV above the valence-band top and 0.40 eV below the conduction-band bottom. It takes more than one electron at once (negative U), and there the charge −1 lies 0.42 eV higher.", "Counting from the valence-band top, the study from r²SCAN's energies, in HSE06's gap of 1.4 eV, has (+2/0) at 0.24 eV; (0/−2) at 1.04 eV. That puts (+2/0) 1.13 eV and (0/−2) 0.33 eV below HSE06's conduction-band bottom. Not all of that study's levels are settled.", "At a charge of +2, one Al atom nearby moves 1.2 Å away from the site, and then has 3 Se at 2.37 Å and 2 Cu at 2.78 to 2.84 Å. At a charge of 0, its 2 nearest Cu (at first 2.40 Å away) move about 0.6 Å outwards, its nearest Al (at first 2.42 Å away) moves about 0.25 Å inwards, and its nearest Ga (at first 2.44 Å away) moves about 0.55 Å inwards. At a charge of −2, one Cu atom nearby moves 1.4 Å towards the site, and then has 1 Cu at 2.35 Å, 1 Al at 2.48 Å, 1 Se at 2.48 Å and 1 Ga at 2.54 Å, while one other Cu atom moves 1.4 Å towards the site.", "Not every starting structure settled in the search for a distortion that traps an electron at a charge of +2, so a lower state at a charge of +1 may have been missed.", "The remaining notes are on the crystal's structure and ground state.", "Another structure of this formula, one from the Materials Project in space group I-4, lies 12 meV per atom below the crystal."]}, "run_times": {"this_property": ["Our DFT code, r²SCAN DFPT permittivity and Born charges with their ground state (8 atoms, 245 k-points, further k-points of its own for the field's response): 50 s on 16 vCPUs (AMD EPYC).", "Our DFT code, RPA@r²SCAN dielectric matrix at one q-point with its ground state (8 atoms, 4 k-points, 723 empty bands, 150 eV screening cutoff): 15 s on 16 vCPUs (AMD EPYC).", "Our DFT code, DD-RSH-CAM single point (8 atoms, 5×5×5 k-mesh): 58 s on 16 vCPUs (AMD EPYC).", "Our DFT code, DD-RSH-CAM's screened stand-in single point with band energies (8 atoms, 5×5×5 k-mesh, bands at 1 k-point): 77 s on 16 vCPUs (AMD EPYC).", "Our DFT code, r²SCAN single point (8 atoms, 75 k-points): 7 s on 4 vCPUs (AMD EPYC).", "Our DFT code, HSE06 single point with band energies (8 atoms, 5×5×5 k-mesh, bands at 1 k-point): 75 s on 16 vCPUs (AMD EPYC).", "Our DFT code, r²SCAN single point with band energies (8 atoms, 147 k-points, bands at 4 k-points): 8 s on 4 vCPUs (AMD EPYC).", "Our DFT code, r²SCAN DFPT Γ-point phonons, permittivity and Born charges with their ground state (8 atoms, 245 k-points, further k-points of its own for the field's response): 2.5 min on 16 vCPUs (Intel Xeon).", "pydefect, finite-size charge corrections, 22 runs: 2 to 4 s each on 4 vCPUs (AMD EPYC), summing to 60 s.", "Its runs, timed or not, include those on the perfect crystal, and the semilocal search for the defect's structures."]}}